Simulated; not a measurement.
{"formula": "AuGeAs2", "space_group": "I-42d", "property": "optical response and colour of a metal", "method": {"name": "r²SCAN", "program": "dft", "known_error": "In our tests on 21 metals, its reflectance near 633 nm missed the measured one by 4 percentage points in the median, but by 19 to 28 in copper, TiN and AuAl₂, and in an earlier test by 38 in VN."}, "notes": ["The spectrum is that of independent particles, without local fields or spin–orbit coupling. The free electrons' damping isn't calculated, but taken as 0.1 eV. The transitions between bands are smeared by 0.1 eV, and their lifetimes, which would smooth peaks and dips, are left out.", "A reflectance is a flat surface's at normal incidence, and the colour is that of its mirror reflection in daylight. They and ε are means over polarisations. The film is free-standing and has that mean ε, and the sunlight is AM1.5G. The sphere is far smaller than the wavelength, and a value for a range is a mean over photon energy. The dip is the lowest clear local minimum from 390 to 750 nm, and its place is only rough.", "r²SCAN puts the filled d bands of Au too high, so any transitions from them begin too low, in a true metal by some tenths of an eV.", "The lowest plasmon is taken as the first energy at which ε₁ rises through zero with an ε₂ under 2, or under 5 if that zero is sharp. The strongest peak of energy loss can lie far higher. Over 8 eV ε₁ often grazes zero, so the plasmon can be many eV wide, and another zero could have counted. Its energy hasn't been tested against measurement."], "structure": {"cell": {"a": 5.838, "c": 11.142}, "sites": [["Au", "4a", 0, 0, 0], ["Ge", "4b", 0, 0, 0.5], ["As", "8d", 0.256, 0.25, 0.125]], "relaxed_in": "r²SCAN", "starting_structure": "a calculated one from the Alexandria database"}, "values": {"unscreened_plasma_energy_of_free_electrons_eV": 3.65, "polarisation_of_plasmon_and_onset": "none, as they are those of the mean ε", "lowest_plasmon_eV": 15.31, "interband_onset_eV": null, "reflectance_percent": {"450 nm": 34, "550 nm": 37, "633 nm": 43, "650 nm": 45}, "permittivity_at_633_nm": {"ε1": -0.04, "ε2": 11}, "dip_in_reflectance": {"wavelength_nm": 460, "reflectance_percent": 34}, "interband_ε2": {"0.5 eV": 42, "0.75 eV": 14, "1 eV": 17, "1.25 eV": 14, "1.5 eV": 15, "2 eV": 9.8, "3 eV": 11, "5 eV": 8.4}, "plasmonic_quality_−ε1/ε2_at_633_nm": 0.0, "colour_CIELAB": {"L*": 68, "a*": 2, "b*": 3, "C*": 4}, "sunlight_absorbed_by_an_opaque_piece_percent": 53, "daylight_through_a_10_nm_film_percent": 41, "width_of_hyperbolic_range_eV": 0.0, "absorption_of_a_small_sphere_in_water_um2_per_um3": {"400 to 700 nm": 16, "700 to 1350 nm": 8.0}, "mean_interband_ε2_from_800_to_2500_nm": 17}, "ground_state": {"method": "r²SCAN", "program": "dft", "energy_above_hull_meV_per_atom": 129, "magnetic_order": "none"}, "notes_on_the_results": {"notes": ["The free electrons' plasma energy is 3.65 eV (3.6 across c and 3.7 along c). The mean ε₁ first rises through zero at 1.21 eV, but with an ε₂ of 16 that is too damped to count as a plasmon. The lowest zero that is sharp, or has little loss, is the plasmon at 15.31 eV.", "Up to 8 eV, the mean ε₂ of the transitions between bands has a local peak of 14 at 4.0 eV. It is already over 1 at 0.3 eV, the lowest energy that is looked at, so no onset is given. A clear window, in which it stays under 1 just above the plasmon, is looked for only where the plasmon lies under 5 eV.", "At 633 nm, by axis, ε is −1.3 + 12i across c and 2.4 + 7.5i along c. Depending on the polarisation, it reflects 48% across c and 32% along c, a contrast of 15 points by the unrounded values.", "Between 0.5 and 5 eV, a small sphere of it in water absorbs with its most prominent peak at 2.56 eV, where its cross-section for each volume is 19 μm² per μm³ and ε is 2.8 + 8.9i for the polarisation that absorbs most. By 5 eV that cross-section has risen further, to 58. The sphere's plasmon needs ε₁ near −3.5 and a small ε₂.", "From 4.37 eV to 5.36 eV, ε₁ is negative for one polarisation and positive for another, and that is the widest of several such stretches. But to count as hyperbolic it has to be larger in size than ε₂ in both, and no such range is 0.05 eV wide. Within that stretch it comes nearest at 5.12 eV, where ε is −2.3 + 8.3i across c and 0.94 + 7.7i along c."]}, "run_times": {"this_property": ["r²SCAN single point with independent-particle optics (8 atoms, 392 k-points, 196-point k-mesh for the optics, 118 bands, k·p interpolation between the k-points): 2.0 min on 4 vCPUs (Intel Xeon)."]}}